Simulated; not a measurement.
{"formula": "RuRhPdPt", "space_group": "P4mm", "property": "optical response and colour of a metal", "method": {"name": "r²SCAN", "program": "dft", "known_error": "In our tests on 21 metals, its reflectance near 633 nm missed the measured one by 4 percentage points in the median, but by 19 to 28 in copper, TiN and AuAl₂, and in an earlier test by 38 in VN."}, "notes": ["The spectrum is that of independent particles, without local fields or spin–orbit coupling. The free electrons' damping isn't calculated, but taken as 0.1 eV. The transitions between bands are smeared by 0.1 eV, and their lifetimes, which would smooth peaks and dips, are left out.", "A reflectance is a flat surface's at normal incidence, and the colour is that of its mirror reflection in daylight. They and ε are means over polarisations. The film is free-standing and has that mean ε, and the sunlight is AM1.5G. The sphere is far smaller than the wavelength, and a value for a range is a mean over photon energy.", "The lowest plasmon is taken as the first energy at which ε₁ rises through zero with an ε₂ under 2, or under 5 if that zero is sharp."], "values": {"unscreened_plasma_energy_of_free_electrons_eV": 6.75, "least_unscreened_plasma_energy_over_polarisations_eV": 5.51, "polarisation_of_plasmon_and_onset": "across c", "lowest_plasmon_eV": null, "interband_onset_eV": null, "reflectance_percent": {"450 nm": 75, "550 nm": 78, "633 nm": 80, "650 nm": 80}, "permittivity_at_633_nm": {"ε1": -30, "ε2": 30}, "interband_ε2": {"0.5 eV": 256, "0.75 eV": 147, "1 eV": 94, "1.25 eV": 72, "1.5 eV": 47, "2 eV": 28, "3 eV": 16, "5 eV": 4.3}, "plasmonic_quality_−ε1/ε2_at_633_nm": 1.0, "colour_CIELAB": {"L*": 91, "a*": 0, "b*": 2, "C*": 2}, "sunlight_absorbed_by_an_opaque_piece_percent": 19, "daylight_through_a_10_nm_film_percent": 11, "width_of_hyperbolic_range_eV": 0.0, "absorption_of_a_small_sphere_in_water_um2_per_um3": {"400 to 700 nm": 7.3, "700 to 1350 nm": 1.5}, "mean_interband_ε2_from_800_to_2500_nm": 113}, "structure": {"cell": {"a": 2.713, "c": 7.792}, "sites": [["Ru", "1a", 0, 0, 0], ["Rh", "1b", 0.5, 0.5, 0.2273], ["Pd", "1a", 0, 0, 0.4857], ["Pt", "1b", 0.5, 0.5, 0.7521]], "relaxed_in": "r²SCAN", "starting_structure": "a calculated one from the Alexandria database"}, "ground_state": {"method": "r²SCAN", "program": "dft", "energy_above_hull_meV_per_atom": 15, "magnetic_order": "none"}, "notes_on_the_results": {"notes": ["The free electrons' plasma energy is 6.75 eV (7.3 across c and 5.5 along c). The plasmon is given for light polarised across c, where the crystal conducts best. That polarisation's ε₁ first rises through zero at 8.69 eV, but with an ε₂ of 2.0 that is too damped to count as a plasmon. With such a loss a zero counts only if its width is under a fifth of its energy, and this one's width is 3.19 eV. That polarisation has no plasmon up to 24 eV.", "For light polarised across c, the ε₂ of the transitions between bands is already over 1 at 0.3 eV, the lowest energy that is looked at, so no onset is given.", "The absorption of a small sphere of it in water has no strong, clear peak between 0.5 and 5 eV, but rises to 97 μm² per μm³ by 5 eV. The sphere's plasmon needs ε₁ near −3.5 and a small ε₂."]}, "run_times": {"this_property": ["r²SCAN single point with independent-particle optics (4 atoms, 968 k-points, 484-point k-mesh for the optics, 76 bands, k·p interpolation between the k-points): 64 s on 4 vCPUs (AMD EPYC)."]}}